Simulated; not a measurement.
{"formula": "Hf2TiNi2Pd2As4", "space_group": "Pm", "property": "plasma frequency and Fermi velocity", "method": {"name": "r²SCAN", "program": "The DFT code and BoltzTraP2 26.3.1", "known_error": "In our tests on 28 metals, its plasma frequencies missed the measured ones by 13% in the median and were mostly too high, most of all in the magnets Fe and FeSn, at 1.7 and 2.6 times the measured."}, "notes": ["BoltzTraP2 interpolated the bands from 819 irreducible k-points. The sums over the Fermi surface are at 300 K, without spin–orbit coupling. The plasma frequency is Drude's, unscreened. All electrons are taken to have one mean free path λ, which isn't calculated. Correlations that make electrons heavier are left out."], "caution": "Some of these results are doubtful; see the notes after them.", "values": {"plasma_frequency_eV": 0.8, "rms_fermi_velocity_1e5_m_per_s": 2.28, "resistivity_times_mean_free_path_1e-16_ohm_m2": 186, "lowest_plasma_frequency_eV": 0.61, "highest_plasma_frequency_eV": 1.02, "resistivity_times_mean_free_path_along_best_axis_1e-16_ohm_m2": 117, "resistivity_times_mean_free_path_along_worst_axis_1e-16_ohm_m2": 290}, "structure": {"cell": {"a": 6.4, "b": 3.787, "c": 7.482, "beta": 91.47}, "sites": [["Hf", "1a", 0, 0, 0], ["Hf", "1b", 0.0744, 0.5, 0.3799], ["Ti", "1a", 0.504, 0, 0.8836], ["Ni", "1b", 0.1661, 0.5, 0.7503], ["Ni", "1b", 0.6882, 0.5, 0.1288], ["Pd", "1a", 0.3864, 0, 0.2682], ["Pd", "1a", 0.9005, 0, 0.6258], ["As", "1a", 0.3073, 0, 0.5924], ["As", "1a", 0.7782, 0, 0.3041], ["As", "1b", 0.3001, 0.5, 0.0514], ["As", "1b", 0.7665, 0.5, 0.8167]], "relaxed_in": "r²SCAN", "starting_structure": "a calculated one from the Open Quantum Materials Database"}, "ground_state": {"method": "r²SCAN", "program": "dft", "energy_above_hull_meV_per_atom": 13, "magnetic_order": "none"}, "notes_on_the_results": {"notes": ["The plasma frequency is 1.02 eV along b, 0.71 at 20° from the normal to the bc plane and 0.61 at 20° from [10−1], with a root mean square of 0.80. On their own k-mesh, these sums have 0.078 states per eV and atom at the Fermi level.", "The resistivity times λ is 117 × 10⁻¹⁶ Ω m² along b, 243 at 24° from [101] and 290 at 15° from [10−1], with a harmonic mean of 186.", "In this method it has few carriers, whose number rests on a slight overlap of the bands, so these figures are only rough."]}, "run_times": {"this_property": ["r²SCAN single point with band energies, 5 runs (11 atoms, 240 k-points): from 25 s (bands at 120 k-points) to 49 s (bands at 819 k-points) on 16 vCPUs (AMD EPYC), summing to 3.1 min.", "BoltzTraP2, band interpolation and Boltzmann transport, 3 runs (11 atoms, 5 bands): from 3 s (120 irreducible k-points) to 7 s (819 irreducible k-points) on 4 vCPUs (AMD EPYC), summing to 13 s.", "Together these used 51 vCPU-minutes."]}}